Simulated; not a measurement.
{"formula": "YSi2", "space_group": "P6/mmm", "property": "relaxed structure and ground state", "method": {"name": "rVV10", "program": "VASP 6.6.1", "in_general": "The crystal is relaxed with density functional theory in VASP, a plane-wave PAW code, using rVV10, a nonlocal van der Waals functional, with spin. DFT starts from a learned potential's guess (PET-MAD or PET-OMat) where that lies near the starting structure, and from the starting structure too where the guess goes far. A few collinear magnetic orders are tried wherever a moment survives, and the relaxation keeps the starting symmetry unless such an order lowers it. All this is at 0 K, for perfectly ordered crystals, without zero-point energy, spin–orbit coupling or a Hubbard U. VASP gives the energies, forces and stresses, and our own optimiser moves the atoms and the cell, with the stress corrected for the finite cutoff.", "caveats": ["The real crystal lacks some of its Si. This is the ideal structure, with none missing."]}, "structure": {"cell": {"a": 4.121, "c": 3.975}, "sites": [["Y", "1a", 0, 0, 0], ["Si", "2d", "1/3", "2/3", 0.5]], "relaxed_in": "rVV10", "starting_structure": "a calculated one from the Materials Project", "before_relaxation": {"space_group": "P6/mmm", "cell": {"a": 4.075, "c": 3.99}, "sites": [["Y", "1a", 0, 0, 0], ["Si", "2d", "1/3", "2/3", 0.5]]}}, "values": {"volume_Å3_per_atom": 19.48, "density_g_per_cm3": 4.12, "formation_energy_eV_per_atom": -0.423, "band_gap_eV": 0.0, "magnetic_order": "none"}, "notes_on_the_results": {"notes": ["Relaxed YSi₂: space group P6/mmm, 3 atoms in the primitive cell, 19.48 Å³ per atom, 4.12 g/cm³", "Neighbours: Y has 12 Si at 3.10 Å. Si has 3 Si at 2.38 Å and 6 Y at 3.10 Å. The shortest Y–Y distance is 3.97 Å.", "Formation energy: −0.423 eV per atom, from hcp Y (space group P6_3/mmc) and Si (space group Fd-3m).", "Magnetism: no moments. No lower state came from starting with parallel spins.", "Band gap (rVV10): none, so it is a metal. The density of states at the Fermi level, averaged over about 0.1 eV, is 0.69 per eV per atom."]}, "run_times": {"this_calculation": ["VASP, rVV10 single point, 3 runs (3 atoms, light settings): from 12 s (8×8×8 k-mesh) to 49 s (8×8×8 k-mesh, spin-polarised) on 16 vCPUs (AMD EPYC), summing to 75 s.", "The learned potential PET-OMat, finite-difference Hessian to precondition DFT's relaxation, 2 runs (3 atoms): 6 to 7 s each on 4 vCPUs (Intel Xeon).", "VASP, rVV10 relaxation, 2 runs (3 atoms): 92 s (392 k-points, 3 steps) and 11 min (13×13×13 k-mesh, 4 steps) on 16 vCPUs (AMD EPYC).", "VASP, rVV10 single point with band energies (3 atoms, 10×10×10 k-mesh, bands at 171 k-points): 36 s on 16 vCPUs (AMD EPYC).", "Together these used 3.8 vCPU-hours."]}}